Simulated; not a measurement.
{"formula": "La6Fe2Au", "space_group": "Immm", "property": "orbital make-up of the electronic states", "method": {"name": "r²SCAN, with Löwdin's projections of the states", "program": "our DFT code", "known_error": "In our tests on 61 crystals, our DFT code and VASP agreed within 0.05 eV on a centre and 1 point on a share nine times in ten, but another choice of orbitals often changes a share by 10 to 60% of itself, and typically moves a centre by 0.1 eV, or by 0.3 for an early metal's d and 0.7 for a metal's p."}, "notes": ["Our DFT code projects the states on free atoms' orbitals, made orthogonal by Löwdin's method, and our own script averages over energy, so counts and shares are approximate.", "A shell's centre is the mean energy of the middle 80% of its filled states, over all its element's atoms, and its marks are the means around their 10% and 90% points. Its count includes its share of the bonds, so a formally empty shell has one too.", "Energies are from the Fermi level, and states are counted down to −12 eV, or −17 for La 5d. A shell may have gaps between its marks, so its centre is a mean and needn't be a level. Weight in a distant band can pull a mark far out, and the centre too.", "Densities of states are of both spins, and are converged to about 5%, except beside narrow peaks and in dips. Those at the Fermi level are averaged over about 0.1 eV, so beside a steep edge they take in its tail.", "The rest of the states lies in shells that aren't named, such as most elements' outer s, or in no orbital, as between the atoms. Most metals' empty p shells aren't projected on, so their neighbours' counts and shares take in part of that weight.", "The d shell of La is wide enough to take in part of the neighbours' states, so its weight in the filled states and at the Fermi level can be too high.", "The f shell of La is empty in the free atom, so its count is mixed in from other states, and its weight in the filled states and at the Fermi level depends much on the projection.", "These states are calculated without spin–orbit coupling, which would split Au 5d.", "The remaining notes are on the crystal's structure and ground state.", "r²SCAN puts the magnetic metals Cr, Fe and Co too low in energy beside many of their compounds, so one that has been made can seem unstable, most of all where that element is among its competing phases.", "r²SCAN can give a metal moments that are too large, or that the real one lacks, and can choose the wrong order."], "caution": "The crystal's structure or ground state is in some doubt; see the notes after the results.", "values": {"filled_shells": {"La 5d": {"electrons_per_atom": 2.3, "centre_eV": -1.36, "lower_mark_eV": -3.6, "upper_mark_eV": -0.3}, "La 4f": {"electrons_per_atom": 0.1, "centre_eV": -1.12, "lower_mark_eV": -3.4, "upper_mark_eV": -0.2}, "Fe 3d": {"electrons_per_atom": 6.7, "centre_eV": -2.35, "lower_mark_eV": -3.5, "upper_mark_eV": -0.8}, "Au 5d": {"electrons_per_atom": 9.5, "centre_eV": -4.66, "lower_mark_eV": -5.0, "upper_mark_eV": -4.3}}, "states_at_the_fermi_level_per_eV_per_atom": 0.84, "mean_states_per_eV_per_atom_in_ranges_from_the_fermi_level": {"−1.5 to 0 eV": 1.13, "−0.3 to 0 eV": 0.96, "0 to 0.3 eV": 0.82, "0 to 1.5 eV": 1.56}, "shares_at_the_fermi_level_percent": {"La 5d": 61, "Fe 3d": 16, "La 4f": 7, "Au 5d": 1, "the rest": 15}, "states_at_the_fermi_level_per_eV_per_atom_of_its_element": {"La 5d": 0.77, "La 4f": 0.085, "Fe 3d": 0.6, "Au 5d": 0.049}}, "structure": {"cell": {"a": 9.771, "b": 10.341, "c": 10.409}, "sites": [["La", "8l", 0, 0.2845, 0.2026], ["La", "8m", 0.2262, 0, 0.1771], ["La", "8n", 0.3009, 0.3183, 0], ["Fe", "4g", 0, 0.1085, 0], ["Fe", "4i", 0, 0, 0.3833], ["Au", "2b", 0, 0.5, 0.5], ["Au", "2d", 0.5, 0, 0.5]], "relaxed_in": "r²SCAN", "starting_structure": "a guess, made by putting other elements into a known structure and scaling its cell"}, "ground_state": {"method": "r²SCAN", "program": "our DFT code", "energy_above_hull_meV_per_atom": 118, "magnetic_order": "antiferromagnetic"}, "notes_on_the_results": {"notes": ["Within 1.5 eV of the Fermi level the density of states, per eV and atom and averaged over about 0.1 eV, is highest (2.10) at +1.35 eV. Within 1.5 eV of the Fermi level it is lowest (0.82) at +0.15 eV.", "The remaining notes are on the crystal's structure and ground state.", "The crystal's relaxation moved far from the starting structure."]}, "run_times": {"this_property": ["Our DFT code, r²SCAN single point with density of states (36 atoms, 4×4×4 k-mesh, 7×7×7 k-mesh for the density of states, spin-polarised): 17 min on 16 vCPUs (Intel Xeon)."]}}